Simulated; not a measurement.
{"material": "5 layers of BN, stacked as Ab Bc Ab Ba Ab", "series": ["5 layers of BN: the stacking changes"], "method": "Plane-wave PAW DFT in VASP, with static nuclei and a dipole correction, for a free-standing stack. It's relaxed in r²SCAN+rVV10 at 550 eV and 15×15 k-points, and again in each of rev-vdW-DF2, optB86b-vdW and LDA, on that method's own lattice. The lattice is the lone layer's. HSE06-D3(BJ) gives single points on the r²SCAN+rVV10 structures, at 450 eV and 12×12 k-points. Levels are generalised Kohn–Sham ones, on the mesh and the lines of symmetry, or for HSE06 on its mesh and at the main method's edges and valleys. Spin–orbit coupling is left out unless it's named, and starts with spin were tried in r²SCAN+rVV10. Each layer's type of structure is assumed, and it may never have been made in that form. The stacking is chosen, and keeps its threefold symmetry. It needn't be the lowest. The FFT grids are set by hand, so that compared runs share them, and VASP warns wherever one is under its accurate size.", "definitions": "A stacking's letters are its planes' sites from the bottom, with capitals for the anions and a space between layers. Two layers are parallel if the sites run the same way from the first plane of each to its second. The binding energy is against the layers alone on the same lattice, per area of one interface, and a spacing is between the facing planes of atoms. The potential's step is the electrostatic potential in the vacuum above less that below, and so is positive where the dipole points up. An electron's vacuum level is that much higher below than above. The polarisation is the dipole per area, which is ε₀ times the step. The moved electrons are those that cross the middle of a gap as the layers are put together.", "known_errors": ["Against measurements, r²SCAN+rVV10's mean absolute error, as a share of their mean, is 16% for the steps of BN's and four dichalcogenides' parallel stacks of 2 to 6 layers (chiefly Wang et al., arXiv:2108.07659, and Cao et al., arXiv:2407.20303; 14 values, mostly too low; 18% in changes between like cases, with 13 of 16 the right way; mark met); 0.3% for hexagonal layers' lattice constants, against their bulk crystals' (11 values, mostly too high; 2.2% in changes between like cases, with 53 of 53 the right way; mark met); 1.6% for the distances between layers' middles, against their bulk crystals' (13 values, mostly too high; 3.4% in changes between like cases, with 67 of 67 the right way; mark met). The marks are our own, and were set beforehand.", "r²SCAN+rVV10's steps are 10% off measured ones in bilayers and 20% in thicker stacks, for BN and dichalcogenides. It puts MoS₂'s above those of WS₂, MoSe₂ and WSe₂, where the one study of all four puts it lowest.", "The LDA has no long-range dispersion. Its binding energies in an early sample of bilayers differ from r²SCAN+rVV10's by 34% (144 cases, mostly below, and 50% at worst).", "Band edges and gaps weren't checked against measurements. These methods' gaps, HSE06's included, are usually under a free layer's quasiparticle gap."], "layers": [{"layer": "BN", "structure": "a flat honeycomb", "r²SCAN+rVV10": {"own_lattice_constant_A": 2.498, "strain_percent": 0.0, "size_of_its_own_step_V": 0.0}}], "each_layer_against_the_one_below": ["parallel", "parallel", "antiparallel", "antiparallel"], "lattice_constant_A": {"r²SCAN+rVV10": 2.498, "rev-vdW-DF2": 2.509, "optB86b-vdW": 2.51, "LDA": 2.489}, "binding_energy_meV_per_A2": {"r²SCAN+rVV10": 21.45, "LDA": 10.18}, "spacings_from_the_bottom_A": {"r²SCAN+rVV10": [3.277, 3.261, 3.269, 3.285], "rev-vdW-DF2": [3.272, 3.258, 3.271, 3.284], "optB86b-vdW": [3.258, 3.246, 3.259, 3.27], "LDA": [3.226, 3.227, 3.247, 3.247]}, "potential's_step_mV": {"r²SCAN+rVV10": -5.1, "rev-vdW-DF2": -4.5, "optB86b-vdW": -3.9, "LDA": 0.3, "HSE06-D3(BJ)": -5.2}, "methods_agree_on_its_sign": "too small to tell in some", "polarisation_pC_per_m": {"r²SCAN+rVV10": -0.045, "rev-vdW-DF2": -0.04, "optB86b-vdW": -0.035, "LDA": 0.003, "HSE06-D3(BJ)": -0.046}, "rise_of_the_mean_potential_at_the_atoms_from_each_layer_to_the_next_mV": {"r²SCAN+rVV10": [139.0, -115.3, -2.9, -26.3], "rev-vdW-DF2": [157.2, -130.9, -3.7, -28.6], "rev-vdW-DF2 with spin–orbit coupling": [157.2, -130.9, -3.7, -28.6], "optB86b-vdW": [157.0, -135.1, -3.3, -23.9], "LDA": [157.7, -139.2, -2.7, -17.0], "HSE06": [129.6, -111.1, -1.9, -22.2]}, "electrons_moved_up_across_each_gap_1e12_per_cm2": {"r²SCAN+rVV10": [-3.29, 3.24, -0.01, 0.18]}, "gap_eV": {"r²SCAN+rVV10": 4.888, "rev-vdW-DF2": 4.258, "rev-vdW-DF2 with spin–orbit coupling": 4.258, "optB86b-vdW": 4.273, "LDA": 4.13, "HSE06": 5.621}, "valence_and_conduction_edges_against_the_vacuum_above_eV": {"r²SCAN+rVV10": [-6.091, -1.203], "rev-vdW-DF2": [-6.036, -1.778], "rev-vdW-DF2 with spin–orbit coupling": [-6.036, -1.778], "optB86b-vdW": [-6.004, -1.731], "LDA": [-6.126, -1.996], "HSE06": [-6.622, -1.001]}, "their_places": {"r²SCAN+rVV10": ["0.93 of the way from Γ to K, with 1%, 2%, 21%, 43% and 33% on the layers from the bottom", "M, with 3%, 27%, 34%, 29% and 8% on the layers from the bottom"], "rev-vdW-DF2 with spin–orbit coupling": ["0.93 of the way from Γ to K, with 0%, 1%, 20%, 44% and 35% on the layers from the bottom", "M, with 2%, 24%, 33%, 31% and 9% on the layers from the bottom"], "HSE06": ["0.93 of the way from Γ to K, with 1%, 2%, 22%, 43% and 32% on the layers from the bottom", "M, with 2%, 23%, 33%, 32% and 10% on the layers from the bottom"]}, "r²SCAN+rVV10_structure": {"cell_A": [[2.1632, -1.2489, 0.0], [2.1632, 1.2489, 0.0], [0.0, 0.0, 27.0]], "fractional_positions": {"N": "0.0000 0.0000 0.2576; 0.3333 0.3333 0.3790; 0.0000 0.0000 0.4998; 0.3333 0.3333 0.6209; 0.0000 0.0000 0.7426", "B": "0.3333 0.3333 0.2577; 0.6667 0.6667 0.3790; 0.3333 0.3333 0.4998; 0.0000 0.0000 0.6209; 0.3333 0.3333 0.7425"}}, "run_times": ["r²SCAN+rVV10 relaxation in VASP, 3 runs (2 atoms): 38 to 86 s each on 8 vCPUs (AMD EPYC).", "r²SCAN+rVV10 relaxation in VASP (10 atoms): 574 s on 16 vCPUs (AMD EPYC).", "r²SCAN+rVV10 single point and bands in VASP (10 atoms): 299 s on 32 vCPUs (AMD EPYC).", "rev-vdW-DF2 relaxation in VASP, 3 runs (2 to 10 atoms): 40 to 611 s each on 8 vCPUs (AMD EPYC).", "rev-vdW-DF2 single point and bands in VASP (10 atoms): 119 s on 16 vCPUs (AMD EPYC).", "rev-vdW-DF2 single point and bands with spin–orbit coupling in VASP (10 atoms): 628 s on 32 vCPUs (AMD EPYC).", "optB86b-vdW relaxation in VASP, 3 runs (2 to 10 atoms): 53 to 645 s each on 8 vCPUs (AMD EPYC).", "optB86b-vdW single point and bands in VASP (10 atoms): 114 s on 16 vCPUs (AMD EPYC).", "LDA relaxation in VASP, 3 runs (2 to 10 atoms): 17 to 375 s each on 8 vCPUs (AMD EPYC).", "LDA single point and bands in VASP (10 atoms): 67 s on 16 vCPUs (AMD EPYC).", "r²SCAN+rVV10 single points with spin in VASP (10 atoms): 454 s on 16 vCPUs (AMD EPYC).", "r²SCAN+rVV10 single points of the layers, together and alone, in VASP (10 atoms): 359 s on 16 vCPUs (AMD EPYC).", "HSE06-D3(BJ) single point in VASP (10 atoms): 521 s on 32 vCPUs (AMD EPYC)."]}